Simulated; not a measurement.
{"formula": "Ge2BrCl3", "space_group": "C2/m", "property": "electric field gradients and quadrupole couplings", "method": {"name": "r²SCAN+rVV10", "program": "dft", "known_error": "In our tests on 74 crystals, 83 quadrupole couplings of various elements lay typically 10% from the measured ones, and within 25% four times in five, though small ones can be far off."}, "notes": ["The gradients are for atoms at rest. Vzz is the tensor's principal value of largest size. A coupling is the size of eQVzz/h, for the isotope's tabulated quadrupole moment Q (Stone, IAEA, INDC(NDS)-0833, 2021). A site's number counts its element's sites in the structure's order.", "The remaining notes are on the crystal's structure and ground state.", "The gap of a halide in r²SCAN+rVV10 is typically 25 to 35% too narrow, by our tests."], "values": {"sites": {"Ge1": {"Vzz_1e21_V_per_m2": -8.5, "asymmetry": 0.14, "isotope": "73Ge", "quadrupole_coupling_size_MHz": 40.3, "highest_NQR_line_MHz": 6.7}, "Ge2": {"Vzz_1e21_V_per_m2": -7.52, "asymmetry": 0.04, "isotope": "73Ge", "quadrupole_coupling_size_MHz": 35.6, "highest_NQR_line_MHz": 5.94}, "Br": {"Vzz_1e21_V_per_m2": -23.2, "asymmetry": 0.19, "isotope": "79Br", "quadrupole_coupling_size_MHz": 173, "highest_NQR_line_MHz": 87.2}, "Cl1": {"Vzz_1e21_V_per_m2": 11.5, "asymmetry": 0.19, "Vzz_axis": "towards a neighbouring Ge", "isotope": "35Cl", "quadrupole_coupling_size_MHz": 22.8, "highest_NQR_line_MHz": 11.5}, "Cl2": {"Vzz_1e21_V_per_m2": 10.9, "asymmetry": 0.22, "Vzz_axis": "towards a neighbouring Ge", "isotope": "35Cl", "quadrupole_coupling_size_MHz": 21.5, "highest_NQR_line_MHz": 10.9}, "Cl3": {"Vzz_1e21_V_per_m2": -10.6, "asymmetry": 0.57, "Vzz_axis": "at 88° to its shortest bond (to Ge)", "isotope": "35Cl", "quadrupole_coupling_size_MHz": 21.0, "highest_NQR_line_MHz": 11.1}}}, "structure": {"cell": {"a": 17.23, "b": 3.848, "c": 12.162, "beta": 122.25}, "sites": [["Ge", "4i", 0.1366, 0, 0.3753], ["Ge", "4i", 0.365, 0, 0.1232], ["Br", "4i", 0.0826, 0, 0.6986], ["Cl", "4i", 0.2175, 0, 0.088], ["Cl", "4i", 0.2855, 0, 0.4141], ["Cl", "4i", 0.4103, 0, 0.7854]], "relaxed_in": "r²SCAN+rVV10", "starting_structure": "a calculated one from the Alexandria database"}, "ground_state": {"method": "r²SCAN+rVV10", "program": "dft", "energy_above_hull_meV_per_atom": 50, "magnetic_order": "none"}, "notes_on_the_results": {"notes": ["By Löwdin's projections, Cl1's p orbital along the axis of Vzz holds 1.62 electrons, and the two across it 1.85 each on average; Cl2's p orbital along the axis of Vzz holds 1.63 electrons, and the two across it 1.85 each on average; Cl3's p orbital along the axis of Vzz holds 1.92 electrons, and the two across it 1.72 each on average. These counts move charge from anions to cations, so they compare only between sites with like neighbours, and to about 0.03 electron. In our tests such counts followed large changes of a gradient, but not always those of about 10%.", "The remaining notes are on the crystal's structure and ground state.", "Another structure of this formula, one from our own calculations in space group Pmn2_1, lies 34 meV per atom below the crystal."]}, "run_times": {"this_property": ["r²SCAN+rVV10 single point with electric field gradients (12 atoms, 120 k-points): 10 s on 16 vCPUs (Intel Xeon).", "r²SCAN+rVV10 single point (12 atoms, 120 k-points): 18 s on 16 vCPUs (Intel Xeon).", "Together these used 7.5 vCPU-minutes."]}}